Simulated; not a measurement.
{"formula": "BaZr4Te8", "space_group": "R-3m", "property": "Bader charges", "method": {"name": "r²SCAN+rVV10, with Bader's analysis of the density", "program": "our DFT code", "known_error": "In our tests on over 100 crystals, our DFT code's and VASP's mean charges of an element differed by 0.01 e in the median, and by about 0.3 e at most, in perchlorates, where our DFT code's match a calculation with all the electrons."}, "notes": ["Sites are numbered by element in the order of the structure's list, and are given only where an element's atoms differ by 0.05 e or more.", "A Bader charge is not an oxidation state: in a salt it's usually smaller, and in an alloy it also counts how the atoms share the space.", "Our own script averages the atoms' charges, and gives any maximum of the density on a bond between two like atoms of a non-metal or metalloid to those atoms.", "Electrons between the atoms, as in an electride, count as an atom's unless the density has a maximum there.", "The values leave out spin–orbit coupling."], "structure": {"cell": {"a": 8.047, "c": 24.939}, "sites": [["Ba", "3a", 0, 0, 0], ["Zr", "3b", 0, 0, 0.5], ["Zr", "9d", 0.5, 0, 0.5], ["Te", "6c", 0, 0, 0.2375], ["Te", "18h", 0.1631, 0.8369, 0.5708]], "relaxed_in": "r²SCAN+rVV10", "starting_structure": "a calculated one from the Alexandria database"}, "values": {"mean_charges_e": {"Ba": 1.43, "Zr": 1.72, "Te": -1.04}, "charges_of_unlike_sites_e": {"Te1": -0.97, "Te2": -1.06}, "mean_basin_volumes_Å3": {"Ba": 30.1, "Zr": 15.4, "Te": 44.8}}, "ground_state": {"method": "r²SCAN+rVV10", "program": "our DFT code", "energy_above_hull_meV_per_atom": 39, "magnetic_order": "none"}, "notes_on_the_results": {"notes": ["The basins leave out 3% of the cell, where the density is under 0.001 electrons per bohr³."]}, "run_times": {"this_property": ["Our DFT code, r²SCAN+rVV10 single point with Bader charges (13 atoms, 200 k-points): 16 s on 16 vCPUs (AMD EPYC)."]}}